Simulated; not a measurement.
{"formula": "Mn3IrGe", "space_group": "P2_13", "property": "dilute substitutional solute", "of": {"solute": "As"}, "method": {"name": "r²SCAN supercell, relaxed in a fixed cell and corrected for its strain", "program": "dft", "known_error": "In pure non-magnetic metals, plain r²SCAN missed 22 measured heats of solution by 0.13 eV on average and up to 0.5, 32 changes of volume by 0.6 Å³ and up to 3.8, with transition metals' the worst, and 18 bindings with a vacancy by 0.07 eV and up to 0.2, and all three heats at saturation were 0.3 to 0.7 eV too high; no compound was checked; no magnet was checked in this functional."}, "notes": ["One atom of As took the place of one of Ge or Mn or Ir in a ferrimagnetic supercell of 60 atoms that repeats every 9.3 Å, and the atoms were relaxed in the fixed cell. Each of five unlike sites was calculated.", "The values leave out spin–orbit coupling.", "The remaining notes are on the crystal's structure and ground state.", "A non-collinear magnetic order, of which none was calculated, may be lower.", "r²SCAN can give a metal moments that are too large, or that the real one lacks, and can choose the wrong order.", "r²SCAN's large moments on Mn made several metals' volumes over 5% too large in our tests."], "caution": "The crystal's structure or ground state is in some doubt; see the notes after the results.", "structure": {"cell": {"a": 6.638}, "sites": [["Mn", "12b", 0.0472, 0.1314, 0.7937], ["Ir", "4a", 0.5642, 0.5642, 0.5642], ["Ge", "4a", 0.1891, 0.1891, 0.1891]], "relaxed_in": "r²SCAN", "starting_structure": "a calculated one from the Materials Project"}, "values": {"replaces": "Ge", "heat_of_solution_from_its_element_eV": 0.06, "chemical_potential_of_the_replaced_atom_for_that_heat_from_its_element_eV": -0.21, "heat_of_solution_at_saturation_eV": 0.83, "change_of_volume_Å3_per_solute_atom": 0.4}, "ground_state": {"method": "r²SCAN", "program": "dft", "energy_above_hull_meV_per_atom": 0, "magnetic_order": "ferrimagnetic", "kind_of_order_is_decided_in_this_method": false}, "notes_on_the_results": {"notes": ["Its heat of solution on Ge is 0.06 eV, counted from black As (space group Cmce, not its usual form). That is for the growth of the host that favours the solute most, with a chemical potential, counted from the element at 0 K, of −0.21 eV for Ge, in equilibrium with solid Mn₃Ir (structure by analogy). The heat would be 0.50 eV on Mn, 0.61 eV on Mn, 0.68 eV on Mn and 1.74 eV on Ir, in the growth that favours each. So those differences needn't be site preferences. The As prefers the site of Ge to that of Mn by 0.46 eV where the host is grown poorest in Ge or Ir, and the site of Ge to that of Mn by 0.40 eV where it is poorest in Mn. At saturation the heat on Ge is 0.83 eV, with chemical potentials, counted from the elements at 0 K, of −0.77 eV for As and −0.21 eV for Ge, in equilibrium with solid Mn₃Ir (structure by analogy), solid MnIrGe (structure by analogy) and solid Mn₃As₂ from our own calculations. That heat depends on how stable solid Mn₃Ir, solid MnIrGe and solid Mn₃As₂ really are, for which only a predicted structure was used. The higher the heat at saturation, the less dissolves.", "With the As on Ge, relaxing moves the nearest atoms: 3 Ir by 0.04 Å inwards; 9 Mn by 0.03 Å outwards on average. The As ends 0.06 Å off the site, and as nearest neighbours has 3 Ir at 2.47 Å and 9 Mn at 2.59 to 2.94 Å. By the cell's stress and the host's bulk modulus, each atom of As would swell the crystal by 0.4 Å³, or 3% of a mean atom's volume. The As has next to no moment. It leaves the crystal's net moment as it is.", "On Mn the As would change the volume by +3.9 Å³, and has 3 Ir at 2.65 to 2.95 Å, 6 Mn at 2.67 to 2.86 Å and 3 Ge at 2.89 to 2.94 Å. On Mn it would change the volume by +4.1 Å³, and has 6 Mn at 2.61 to 2.85 Å, 3 Ir at 2.63 to 3.05 Å and 3 Ge at 2.78 to 3.02 Å. On Mn it would change the volume by +4.5 Å³, and has 6 Mn at 2.63 to 2.89 Å, 3 Ge at 2.71 to 3.01 Å and 3 Ir at 2.76 to 2.90 Å. On Ir it would change the volume by +6.6 Å³, and has 3 Ge at 2.59 to 2.80 Å and 9 Mn at 2.65 to 2.97 Å.", "No site between the atoms was calculated. Each cell was relaxed again after the As had been pushed 0.3 Å off its place, so that no symmetry could hold it. That gained no more than 0.02 eV. A lower form may still have been missed. Zero-point motion and the entropy of vibrations are left out.", "The remaining notes are on the crystal's structure and ground state.", "The magnetic order is undecided, since the lowest states are too close to rank with confidence.", "In its magnetic order, a distortion strains the crystal by up to 1.6% and shifts atoms by up to 0.07 Å, which is averaged out in the structure that is given."]}, "run_times": {"this_property": ["Choice of a supercell: 2 s on 16 vCPUs (AMD EPYC).", "r²SCAN single point, 8 runs (spin-polarised): from 3.7 min (20 atoms, 504 k-points) to 24 min (60 atoms, 168 k-points) on 16 vCPUs, summing to 96 min.", "r²SCAN relaxation in a fixed cell, 15 runs (60 atoms, 3×3×3 k-mesh, spin-polarised): from 3.0 min (5 steps) to 15 min (8 steps) on 16 vCPUs, summing to 93 min.", "Together these used 51 vCPU-hours.", "Its runs, timed or not, include those on the perfect crystal, but not any shared ones behind its elements' energies and its competing phases."]}}